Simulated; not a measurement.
{"formula": "ZnAl2O4", "space_group": "Fd-3m", "property": "the electronic and static permittivities, Born charges and optical vibrations at Γ", "method": {"name": "the dielectric response, starting from the crystal as relaxed in PBE0", "program": "our DFT code", "run_in": "PBE0", "as_run": ["Our DFT code calculated the response to a field and the vibrations at Γ by perturbation theory in PBE0, for the relaxed crystal."], "by_quantity": ["birefringence: PBE0, of the electrons alone, at long wavelengths; in size", "refractive index: PBE0, of the electrons alone, at long wavelengths"], "in_general": "Perturbation theory gives the electronic permittivity and, except in most magnets, the Born charges. Where it can't take the ground state's functional, another stands in. Harmonic vibrations give the ions' part. Against measurements, r²SCAN's electronic permittivity was typically 5% off (HSE06's 2%), at worst 31% high or 66% low, and the top frequency 3%. Across 120 crystals, r²SCAN's static permittivity was typically 4% off below 20, and 21% above. Our DFT code gives the electrons' response and force constants. A repeat uses VASP. Our own scripts take slopes where runs give only forces or Berry phases, impose symmetry and sum rules, find the modes, and apply Gonze and Lee's formulas."}, "notes": ["Our DFT code calculated the response to a field and the vibrations at Γ by perturbation theory in PBE0, for the relaxed crystal."], "structure": {"origin_choice": 2, "cell": {"a": 8.079}, "sites": [["Zn", "8a", 0.125, 0.125, 0.125], ["Al", "16d", 0.5, 0.5, 0.5], ["O", "32e", 0.2642, 0.2642, 0.2642]], "relaxed_in": "PBE0", "starting_structure": "a measured one from the Crystallography Open Database"}, "values": {"electronic_permittivity": 3.13, "static_permittivity": 8.6, "refractive_index": 1.769, "birefringence": 0, "lowest_optical_vibration_at_Γ_in_cm⁻¹": 196, "highest_vibration_at_Γ_without_the_longitudinal_shift_in_cm⁻¹": 786, "highest_vibration_at_Γ_with_the_longitudinal_shift_in_cm⁻¹": 838}, "notes_on_the_results": {"notes": ["Electronic permittivity ε∞, with the ions held: 3.13. Well below the gap and above the vibrations, the mean gives a refractive index of 1.769.", "Born charges in e, as means over directions: Zn +2.11, Al +2.92, O −1.99 (principal values −2.23, −1.86 and −1.86).", "Static permittivity, with the ions free and the cell held: 8.60. Of the 5.46 that the ions add to the mean, 3.48 comes from the vibration at 478 cm⁻¹ (kinetic energy 61% Al and 35% O), 0.81 from that at 221 cm⁻¹ (56% Zn, 22% Al and 22% O) and 0.59 from that at 549 cm⁻¹ (51% O and 43% Al). The polar vibrations' mean frequency, weighted by what each adds and taken over inverse squares, is 395 cm⁻¹.", "Optical vibrations at Γ, without the longitudinal shift, in cm⁻¹: 196 (×3), 221* (×3), 259 (×3), 358 (×3), 395 (×2), 420 (×2), 467 (×3), 478* (×3), 507 (×3), 549* (×3), 606 (×2), 658* (×3), 664 (×3), 669, 773, 786. Those marked * are infrared-active. The lowest one's kinetic energy is 94% Zn, and the highest one's 100% O. With the field that a long polar wave brings, the highest frequency in any direction is 838 cm⁻¹, and that vibration's kinetic energy is 56% O and 42% Al."]}, "run_times": {"this_calculation": ["Our DFT code, PBE0 DFPT Γ-point phonons with their ground state (14 atoms, 4×4×4 k-mesh): 4.6 min on 16 vCPUs (AMD EPYC).", "Our DFT code, PBE0 single point (14 atoms, 3×3×3 k-mesh): 14 s on 16 vCPUs (AMD EPYC).", "Our DFT code, PBE0 DFPT permittivity and Born charges with their ground state (14 atoms, 3×3×3 k-mesh): 39 s on 16 vCPUs (AMD EPYC).", "Together these used 88 vCPU-minutes."]}}